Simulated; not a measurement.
{"formula": "LaInGeS4", "space_group": "P2_1", "property": "point defect", "of": {"defect": "N on S's site", "site": ["S", "2a", 0.0147, 0.2599, 0.7778]}, "method": {"name": "r²SCAN+rVV10 supercell at one k-point, searched from several starting structures in PBEsol, corrected for its size, and set against HSE06's band edges", "program": "VASP 6.6.1, with our DFT code for the band edges and the permittivity, and pydefect 0.10.1 for the correction", "known_error": "Twenty-four acceptors' levels were 0.26 eV from measured ones on average, and mostly too deep; formation energies were 0.5 eV off for Schottky and Frenkel pairs, nearly all in halides, and a like calculation of neutral oxygen vacancies was 0.8 eV off."}, "notes": ["Charges from +1 to −1 were calculated, in a supercell of 56 atoms whose images lie 11.3 Å apart. There, at one mean-value k-point, away from Γ, VASP relaxed 13 defect structures with PBEsol, and then, with r²SCAN+rVV10, the best at each charge that the defect held. A relaxation stops, often at its first step in the second functional, once it is predicted to gain under 4 meV more in the first or 8 meV in the second, and that gain is counted. One that runs out of steps may have up to 50 meV left. The size correction (after Kumagai and Oba) uses a static permittivity of 15.1 to 19.4 by axis. Of three sites it is on the one that is lowest at a charge of −1, by 0.15 and 0.36 eV in PBEsol. Its other charges were started only there, and on another site its levels may differ. Of the four sites that S has, only three were calculated.", "Only the nearest neighbours are listed, so longer bonds may be left out.", "The remaining notes are on the crystal's structure and ground state.", "The gap in r²SCAN+rVV10 is typically 20 to 30% too narrow, by our tests."], "caution": "Some of these results are doubtful; see the notes after them.", "values": {"host_band_gap_eV": 2.17, "stable_charges": [1, -1], "transition_levels": [{"charges": "+1/-1", "above_valence_band_eV": 0.86, "below_conduction_band_eV": 1.31}], "formation_energy_with_fermi_level_at_valence_band_top_eV": {"+1": 1.22, "-1": 2.93}, "formation_energy_with_fermi_level_in_mid_gap_eV": 1.85, "growth_for_these_energies": {"favours_the_defect": "most", "chemical_potentials_from_elements_at_0_K_eV": {"N": -1.03, "S": -0.63}, "in_equilibrium_with": ["the phases into which the crystal would decompose, in its place", "elemental Ge", "N₂ gas at 1000 K and 1 bar", "solid In₂S₃ from the Materials Project", "solid InGeS₃ from our own calculations"]}}, "structure": {"cell": {"a": 6.658, "b": 6.712, "c": 8.517, "beta": 107.42}, "sites": [["La", "2a", 0.2355, 0, 0.0554], ["In", "2a", 0.2801, 0.0933, 0.5676], ["Ge", "2a", 0.2111, 0.5316, 0.8064], ["S", "2a", 0.0244, 0.2744, 0.2364], ["S", "2a", 0.0147, 0.2599, 0.7778], ["S", "2a", 0.4046, 0.5675, 0.0688], ["S", "2a", 0.4103, 0.5181, 0.6423]], "relaxed_in": "r²SCAN+rVV10", "starting_structure": "a calculated one from the Open Quantum Materials Database"}, "ground_state": {"method": "r²SCAN+rVV10", "program": "our DFT code", "energy_above_hull_meV_per_atom": 126, "magnetic_order": "none"}, "notes_on_the_results": {"notes": ["Aligned by the mean electrostatic potential, HSE06's valence-band top lies 0.21 eV below r²SCAN+rVV10's, and its conduction-band bottom 0.23 eV above r²SCAN+rVV10's, whose gap is 1.73 eV with the supercell's settings. Unless it is said below, a deep level stays put while those edges move, so its depth changes by that edge's shift.", "The level (+1/−1) takes more than one electron at once (negative U), and there the charge 0 lies 0.12 eV higher with its hole self-trapped (and its self-interaction taken out).", "At a charge of −1, it has 1 Ge at 1.84 Å and 2 La at 2.37 to 2.42 Å, where S had 1 Ge at 2.21 Å and 2 La at 2.96 Å, and lies 0.8 Å off the site, and one In atom has moved 1.4 Å towards the defect's site. At a charge of +1, it has 1 Ge at 1.88 Å, 1 In at 2.17 Å and 2 La at 2.54 to 2.64 Å, where S had 1 Ge at 2.21 Å and 2 La at 2.96 Å, and lies 0.3 Å off the site, and one In atom has moved 3.1 Å off its site.", "These energies put the crystal 126 meV per atom above its competing phases of other formulas, so it is taken as level with them, which narrows the chemical potentials' range or fixes them.", "The following capture's numbers are only for information, and aren't settled, since one of its two states is never stable. At a charge of 0 the defect can capture an electron from the conduction-band bottom, which frees 1.43 eV. The atoms then move, by 8.8 amu^½ Å in mass-weighted distance, and give 0.63 eV to phonons, so the emission peaks at 0.80 eV. Of that relaxation, 0.16 eV is the correction for the cell's size, mostly for the ions' polarisation beyond it. The motion and its forces are only those within the cell. By the forces that set off that motion, the phonons' mean energy is 31 meV, and so the Huang–Rhys factor is 20. That makes the band 0.33 eV wide at half its height in the cold, and 0.45 eV at 300 K. The two states' parabolas cross 0.25 eV up, which is the classical barrier to capture without light. Any error in HSE06's gap passes into these energies. This capture is at the level (0/−1), 0.74 eV above the valence-band top and 1.43 eV below the conduction-band bottom. That isn't among the levels above, since the state at a charge of 0 misses being stable by 0.12 eV where it comes nearest. In that state the hole traps itself. 44% of its orbital is on one In, with 12% on one N and 6% on one S nearby. The In's bond to N, of 2.59 Å, shortens by 0.37 Å, and its 2 bonds to S, of 3.05 to 3.12 Å, shorten by between 0.00 and 0.08 Å. The In moves 0.69 Å relative to those neighbours.", "At a charge of +1 at least one starting structure didn't settle, or rearranged the whole cell, and is left out. Much of the conduction-band bottom lies on La, whose 4f levels r²SCAN+rVV10 misplaces, so the defect's levels are less sure than usual.", "With the Fermi level at the valence-band top, the formation energy is 2.19 eV at a charge of 0. By these runs that charge is never stable.", "N₂ is taken as no richer than at 1000 K and 1 bar, and all else is at 0 K. No growth is in equilibrium with so unstable a crystal. Its own atoms' chemical potentials are on average 0.13 eV higher than those that are used, and one element's may be many times that, which would shift the formation energies, but not the levels.", "The remaining notes are on the crystal's structure and ground state.", "The crystal's relaxation moved far from the starting structure."]}, "run_times": {"this_property": ["Our DFT code, r²SCAN single point (14 atoms, 24 k-points): 12 s on 4 vCPUs (AMD EPYC).", "Our DFT code, r²SCAN single point (14 atoms, 120 k-points): 12 s on 16 vCPUs (AMD EPYC).", "Our DFT code, r²SCAN single point with band energies, 2 runs (14 atoms, 24 k-points): 17 s (bands at 74 k-points) and 19 s (bands at 85 k-points) on 16 vCPUs (AMD EPYC).", "Our DFT code, r²SCAN single point with band energies (14 atoms, 60 k-points, bands at 4 k-points): 20 s on 4 vCPUs (AMD EPYC).", "Our DFT code, HSE06 single point with band energies (14 atoms, 24 k-points, bands at 4 k-points): 2.7 min on 16 vCPUs (AMD EPYC).", "Our DFT code, r²SCAN DFPT Γ-point phonons, permittivity and Born charges with their ground state (14 atoms, 48 k-points, further k-points of its own for the field's response): 83 s on 16 vCPUs (AMD EPYC).", "pydefect, finite-size charge corrections, 17 runs: 2 to 3 s each on 4 vCPUs (AMD EPYC), summing to 42 s.", "Its runs, timed or not, include those on the perfect crystal, and any on an element, but not those behind its hull of competing phases."]}}